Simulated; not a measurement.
{"formula": "Nb2Fe3Ge", "space_group": "P6_3/mmc", "property": "orbital make-up of the electronic states", "method": {"name": "r²SCAN, with Löwdin's projections of the states", "program": "our DFT code", "known_error": "In our tests on 61 crystals, our DFT code and VASP agreed within 0.05 eV on a centre and 1 point on a share nine times in ten, but another choice of orbitals often changes a share by 10 to 60% of itself, and typically moves a centre by 0.1 eV, or by 0.3 for an early metal's d and 0.7 for a metal's p."}, "notes": ["Our DFT code projects the states on free atoms' orbitals, made orthogonal by Löwdin's method, and our own script averages over energy, so counts and shares are approximate.", "A shell's centre is the mean energy of the middle 80% of its filled states, over all its element's atoms, and its marks are the means around their 10% and 90% points. Its count includes its share of the bonds, so a formally empty shell has one too.", "Energies are from the Fermi level, and states are counted down to −12 eV, or −17 for Nb 4d, Ge 4s and Ge 4p. A shell may have gaps between its marks, so its centre is a mean and needn't be a level. Weight in a distant band can pull a mark far out, and the centre too.", "Densities of states are of both spins, and are converged to about 5%, except beside narrow peaks and in dips. Those at the Fermi level are averaged over about 0.1 eV, so beside a steep edge they take in its tail.", "The rest of the states lies in shells that aren't named, such as most elements' outer s, or in no orbital, as between the atoms. Most metals' empty p shells aren't projected on, so their neighbours' counts and shares take in part of that weight.", "The remaining notes are on the crystal's structure and ground state.", "r²SCAN puts the magnetic metals Cr, Fe and Co too low in energy beside many of their compounds, so one that has been made can seem unstable, most of all where that element is among its competing phases.", "r²SCAN can give a metal moments that are too large, or that the real one lacks, and can choose the wrong order."], "values": {"filled_shells": {"Nb 4d": {"electrons_per_atom": 4.4, "centre_eV": -2.29, "lower_mark_eV": -5.1, "upper_mark_eV": -0.4}, "Fe 3d": {"electrons_per_atom": 6.7, "centre_eV": -2.73, "lower_mark_eV": -4.6, "upper_mark_eV": -1.0}, "Ge 4s": {"electrons_per_atom": 1.3, "centre_eV": -9.92, "lower_mark_eV": -10.8, "upper_mark_eV": -4.4}, "Ge 4p": {"electrons_per_atom": 3.2, "centre_eV": -4.12, "lower_mark_eV": -6.3, "upper_mark_eV": -1.3}}, "states_at_the_fermi_level_per_eV_per_atom": 0.81, "mean_states_per_eV_per_atom_in_ranges_from_the_fermi_level": {"−1.5 to 0 eV": 0.87, "−0.3 to 0 eV": 0.83, "0 to 0.3 eV": 0.81, "0 to 1.5 eV": 0.81}, "shares_at_the_fermi_level_percent": {"Nb 4d": 48, "Fe 3d": 40, "Ge 4p": 3, "the rest": 8}, "states_at_the_fermi_level_per_eV_per_atom_of_its_element": {"Nb 4d": 1.16, "Fe 3d": 0.65, "Ge 4s": 0.016, "Ge 4p": 0.15}}, "structure": {"cell": {"a": 4.856, "c": 8.151}, "sites": [["Nb", "4f", "1/3", "2/3", 0.0634], ["Fe", "6h", 0.8286, 0.6572, 0.25], ["Ge", "2a", 0, 0, 0]], "relaxed_in": "r²SCAN", "starting_structure": "a calculated one from the Open Quantum Materials Database"}, "ground_state": {"method": "r²SCAN", "program": "our DFT code", "energy_above_hull_meV_per_atom": 19, "magnetic_order": "antiferromagnetic"}, "notes_on_the_results": {"notes": ["Within 1.5 eV of the Fermi level the density of states, per eV and atom and averaged over about 0.1 eV, is highest (2.12) at the lower end of that range. Within 1.5 eV of the Fermi level it is lowest (0.41) at −0.90 eV."]}, "run_times": {"this_property": ["Our DFT code, r²SCAN single point with density of states (12 atoms, 405 k-points, 2,048-point k-mesh for the density of states, spin-polarised): 75 s on 16 vCPUs (AMD EPYC)."]}}